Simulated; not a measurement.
{"formula": "Mg2TiRh3", "space_group": "Cmmm", "property": "electric field gradients and quadrupole couplings", "method": {"name": "r²SCAN", "program": "dft", "known_error": "In our tests on 74 crystals, 83 quadrupole couplings of various elements lay typically 10% from the measured ones, and within 25% four times in five, though small ones can be far off."}, "caution": "Some of these results are doubtful; see the notes after them.", "structure": {"cell": {"a": 4.351, "b": 13.027, "c": 6.191}, "sites": [["Mg", "2a", 0, 0, 0], ["Mg", "2d", 0, 0, 0.5], ["Mg", "4i", 0, 0.3333, 0], ["Ti", "4j", 0, 0.337, 0.5], ["Rh", "4l", 0, 0.5, 0.2559], ["Rh", "8n", 0, 0.17, 0.2614]], "relaxed_in": "r²SCAN", "starting_structure": "a calculated one from the Alexandria database"}, "values": {"sites": null}, "ground_state": {"method": "r²SCAN", "program": "dft", "energy_above_hull_meV_per_atom": 0, "magnetic_order": "none"}, "notes_on_the_results": {"notes": ["The gradients are for atoms at rest. Vzz is the tensor's principal value of largest size, in 10²¹ V/m², and η its asymmetry. C_Q is the size of eQVzz/h, for ⁴⁹Ti, which has spin 7/2 and Q = +247 mb (Stone, IAEA, INDC(NDS)-0833, 2021). A site's number counts its element's sites in the structure's order. None is given as a value, since a gradient at Ti didn't settle.", "The gradient at Ti didn't settle, since its Vzz of about −0.12 changes by 0.10 on a coarser mesh of k-points.", "Vzz at other sites: Mg1 −0.38, Mg2 +0.22, Mg3 +0.18 (with η = 0.83, so of unsure sign), Rh1 +3.79, Rh2 −2.43.", "At another element's site that isn't called unsure, a coarser mesh of k-points may change the gradient by up to a quarter, or by 0.04 × 10²¹ V/m² where it is small."]}, "run_times": {"this_property": ["r²SCAN single point with electric field gradients (12 atoms, 1,050 k-points): 17 s on 16 vCPUs (AMD EPYC).", "r²SCAN single point with electric field gradients (12 atoms, 480 k-points): 28 s on 4 vCPUs (AMD EPYC).", "Together these used 6.4 vCPU-minutes."]}}